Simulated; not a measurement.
{"formula": "Pu3Cl3F5", "space_group": "P-62m", "property": "electric field gradients and quadrupole couplings", "method": {"name": "r²SCAN+U (U = 1 eV on Pu)", "program": "dft", "known_error": "In our tests on 74 crystals, none a known magnet or with a U, 83 quadrupole couplings lay typically 10% from the measured ones, but small ones can be far off, and in four salts with nearly degenerate d orbitals Fe's Mössbauer splittings were mostly 1.6 to 3 times too large."}, "notes": ["The gradients are for atoms at rest. Vzz is the tensor's principal value of largest size. A coupling is the size of eQVzz/h, for the isotope's tabulated quadrupole moment Q (Stone, IAEA, INDC(NDS)-0833, 2021). A site's number counts its element's sites in the structure's order.", "Spin–orbit coupling is left out, which can move the gradients at and beside Pu. In our tests it moved some heavy elements' by next to nothing, and Bi's in Bi₂Se₃ by over half.", "The gradients are those of the magnetic state, whose order, uneven filling of the orbitals or slight distortion can give a site a gradient or an asymmetry that the structure's symmetry forbids. Where it makes a site's atoms differ, the largest is given. An NQR line leaves out the hyperfine field of that order, which would split it.", "The remaining notes are on the crystal's structure and ground state.", "The ground state's moments on plutonium are the spins alone, without the orbital moments that spin–orbit coupling brings. The real moments on plutonium, and their order, may be quite different, and in many such metals they vanish.", "r²SCAN+U can choose the wrong magnetic order, or give one to a crystal that really has none."], "caution": "Some of these results are doubtful; see the notes after them.", "structure": {"cell": {"a": 7.364, "c": 5.516}, "sites": [["Pu", "3f", 0.3549, 0, 0], ["Cl", "3g", 0.3236, 0, 0.5], ["F", "2c", "1/3", "2/3", 0], ["F", "3f", 0.7142, 0, 0]], "relaxed_in": "r²SCAN+U (U = 1 eV on Pu)", "starting_structure": "a calculated one from the Alexandria database"}, "values": {"sites": {"Pu": {"Vzz_1e21_V_per_m2": null}, "Cl": {"Vzz_1e21_V_per_m2": 5.41, "asymmetry": 0.08, "Vzz_axis": "along c (towards a neighbouring Pu)", "isotope": "35Cl", "quadrupole_coupling_size_MHz": 10.7, "highest_NQR_line_MHz": 5.35}, "F1": {"Vzz_1e21_V_per_m2": -2.15, "asymmetry": 0.0}, "F2": {"Vzz_1e21_V_per_m2": -3.49, "asymmetry": 0.32}}}, "ground_state": {"method": "r²SCAN+U", "program": "dft", "energy_above_hull_meV_per_atom": 98, "magnetic_order": "ferromagnetic", "kind_of_order_is_decided_in_this_method": false}, "notes_on_the_results": {"notes": ["In 10²¹ V/m², Vzz comes out as −11.2 (asymmetry 0.57) at Pu. That isn't given as a value, since the f shell may be partly filled, and this calculation can't be relied on for which of its orbitals are filled.", "By Löwdin's projections, Cl's p orbital along the axis of Vzz holds 1.74 electrons, and the two across it 1.85 each on average. These counts move charge from anions to cations, so they compare only between sites with like neighbours, and to about 0.03 electron. In our tests an imbalance of under 0.2 electron followed the gradient poorly.", "At F1 and F2, a coarser mesh of k-points may change the gradient by up to a quarter, or by 0.04 × 10²¹ V/m² where it is small.", "The remaining notes are on the crystal's structure and ground state.", "The lowest calculated mixture of competing phases rests on the fitted energy of Pu, with which that metal's compounds can be off by 1 eV for each of its atoms. Alloys and other metal-rich compounds of Pu are left out in r²SCAN+U, and one of them might lower the mixture.", "The magnetic order is undecided, since the lowest states are too close to rank with confidence.", "The electrons with a U may settle in several states, and this is the lowest that a search found in this cell.", "The crystal comes out as a metal with its U, which suits insulators: a U favours moments, and an order of charges or orbitals that would open a gap can be missed."]}, "run_times": {"this_property": ["r²SCAN+U single point with electric field gradients, 2 runs (11 atoms, spin-polarised): 63 s (441 k-points) and 3.2 min (972 k-points) on 16 vCPUs (Intel Xeon).", "r²SCAN+U single point (11 atoms, 432 k-points, spin-polarised): 2.1 min on 16 vCPUs (Intel Xeon).", "Together these used 1.7 vCPU-hours."]}}